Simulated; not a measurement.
{"formula": "ZrZn3", "space_group": "P6_3/mmc", "property": "optical response and colour of a metal", "method": {"name": "r²SCAN", "program": "dft", "known_error": "In our tests on 21 metals, its reflectance near 633 nm missed the measured one by 4 percentage points in the median, but by 19 to 28 in copper, TiN and AuAl₂, and in an earlier test by 38 in VN."}, "notes": ["The spectrum is that of independent particles, without local fields or spin–orbit coupling. The free electrons' damping isn't calculated, but taken as 0.1 eV. The transitions between bands are smeared by 0.1 eV, and their lifetimes, which would smooth peaks and dips, are left out.", "A reflectance is a flat surface's at normal incidence, and the colour is that of its mirror reflection in daylight. They and ε are means over polarisations. The film is free-standing and has that mean ε, and the sunlight is AM1.5G. The sphere is far smaller than the wavelength, and a value for a range is a mean over photon energy.", "The lowest plasmon is taken as the first energy at which ε₁ rises through zero with an ε₂ under 2, or under 5 if that zero is sharp. The strongest peak of energy loss can lie far higher. Over 8 eV ε₁ often grazes zero, so the plasmon can be many eV wide, and another zero could have counted. Its energy hasn't been tested against measurement."], "values": {"unscreened_plasma_energy_of_free_electrons_eV": 4.21, "least_unscreened_plasma_energy_over_polarisations_eV": 4.0, "polarisation_of_plasmon_and_onset": "none, as they are those of the mean ε", "lowest_plasmon_eV": 14.92, "interband_onset_eV": null, "reflectance_percent": {"450 nm": 48, "550 nm": 51, "633 nm": 52, "650 nm": 53}, "permittivity_at_633_nm": {"ε1": -0.46, "ε2": 17}, "interband_ε2": {"0.5 eV": 36, "0.75 eV": 28, "1 eV": 37, "1.25 eV": 31, "1.5 eV": 22, "2 eV": 17, "3 eV": 16, "5 eV": 12}, "plasmonic_quality_−ε1/ε2_at_633_nm": 0.03, "colour_CIELAB": {"L*": 76, "a*": 0, "b*": 3, "C*": 3}, "sunlight_absorbed_by_an_opaque_piece_percent": 44, "daylight_through_a_10_nm_film_percent": 28, "width_of_hyperbolic_range_eV": 0.0, "absorption_of_a_small_sphere_in_water_um2_per_um3": {"400 to 700 nm": 16, "700 to 1350 nm": 5.3}, "mean_interband_ε2_from_800_to_2500_nm": 31}, "structure": {"cell": {"a": 5.851, "c": 4.32}, "sites": [["Zr", "2c", "1/3", "2/3", 0.25], ["Zn", "6h", 0.8437, 0.6874, 0.25]], "relaxed_in": "r²SCAN", "starting_structure": "a calculated one from the Materials Project"}, "ground_state": {"method": "r²SCAN", "program": "dft", "energy_above_hull_meV_per_atom": 0, "magnetic_order": "none"}, "notes_on_the_results": {"notes": ["The free electrons' plasma energy is 4.21 eV (4.3 across c and 4.0 along c). The mean ε₁ first rises through zero at 0.80 eV, but with an ε₂ of 33 that is too damped to count as a plasmon. The lowest zero that is sharp, or has little loss, is the plasmon at 14.92 eV.", "Up to 8 eV, the mean ε₂ of the transitions between bands has local peaks of 37 at 1.0 eV and 14 at 5.2 eV. It is already over 1 at 0.3 eV, the lowest energy that is looked at, so no onset is given. A clear window, in which it stays under 1 just above the plasmon, is looked for only where the plasmon lies under 5 eV.", "At 633 nm, by axis, ε is −3.4 + 18i across c and 5.4 + 15i along c. Depending on the polarisation, it reflects 56% across c and 44% along c, a contrast of 11 points by the unrounded values.", "Between 0.5 and 5 eV, a small sphere of it in water absorbs with its most prominent peak at 4.44 eV, where its cross-section for each volume is 40 μm² per μm³ and ε is 1.0 + 8.1i for the polarisation that absorbs most. The sphere's plasmon needs ε₁ near −3.5 and a small ε₂.", "From 1.52 eV to 3.12 eV, ε₁ is negative for one polarisation and positive for another, and that is the widest of several such stretches. But to count as hyperbolic it has to be larger in size than ε₂ in both, and no such range is 0.05 eV wide. Within that stretch it comes nearest at 2.32 eV, where ε is −3.9 + 16i across c and 6.0 + 12i along c."]}, "run_times": {"this_property": ["r²SCAN single point with independent-particle optics (8 atoms, 640 k-points, 99 bands, k·p interpolation between the k-points): 42 s on 4 vCPUs (AMD EPYC)."]}}